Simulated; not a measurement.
{"formula": "CdGa4As4S", "space_group": "R3m", "property": "point defect", "of": {"defect": "Li on Cd's site"}, "method": {"name": "DD-RSH-CAM supercell at one k-point, with the atoms held where r²SCAN left them after a search in PBEsol, and corrected for its size", "program": "VASP 6.6.1, with our DFT code for the band gap and the permittivities, and pydefect 0.10.1 for the correction", "known_error": "Four deep acceptors' levels were 0.4 to 1.2 eV deeper than measured."}, "notes": ["Charges from +1 to −1 were calculated, in a supercell of 70 atoms whose images lie 10.6 Å apart. There, at one mean-value k-point, away from Γ, VASP relaxed eight defect structures with PBEsol, and then, with r²SCAN, the best at each charge that the defect held. A relaxation stops, often at its first step in the second functional, once it is predicted to gain under 4 meV more in the first or 8 meV in the second, and that gain is counted. One that runs out of steps may have up to 50 meV left. The size correction (after Kumagai and Oba) uses a static permittivity of 12.7 to 13.0 by axis.", "Only the nearest neighbours are listed, so longer bonds may be left out."], "caution": "Some of these results are doubtful; see the notes after them.", "structure": {"cell": {"a": 4.02, "c": 49.762}, "sites": [["Cd", "3a", 0, 0, 0], ["Ga", "3a", 0, 0, 0.1997], ["Ga", "3a", 0, 0, 0.4016], ["Ga", "3a", 0, 0, 0.5984], ["Ga", "3a", 0, 0, 0.8006], ["As", "3a", 0, 0, 0.0521], ["As", "3a", 0, 0, 0.2492], ["As", "3a", 0, 0, 0.4512], ["As", "3a", 0, 0, 0.8502], ["S", "3a", 0, 0, 0.6447]], "relaxed_in": "r²SCAN", "starting_structure": "a calculated one from the Materials Project"}, "values": {"host_band_gap_eV": 1.42, "stable_charges": [0, -1], "transition_levels": [{"charges": "0/-1", "above_valence_band_eV": null, "below_conduction_band_eV": null}]}, "ground_state": {"method": "r²SCAN", "program": "our DFT code", "energy_above_hull_meV_per_atom": 7, "magnetic_order": "none"}, "notes_on_the_results": {"notes": ["VASP then ran DD-RSH-CAM on two of the defect's structures and on the perfect cell, with the atoms held. Those are the states that were stable in r²SCAN or might become so, and the hybrid hasn't tested any other charge. The valence-band top is the perfect cell's highest level, moved by r²SCAN's step from its k-point to the true top, and the gap of 1.4 eV is DD-RSH-CAM's by our DFT code. DD-RSH-CAM's share of exact exchange falls from 100% at short range to 10% at long range, which is the inverse of the crystal's electronic permittivity, and is half way between at 0.4 Å.", "A carrier is widely spread in the hybrid. In so small a cell its exchange with itself and the size correction then make its level too deep, so that isn't settled. In our tests such acceptors came out 0.15 to 0.35 eV deeper than measured.", "As the Fermi level rises through the gap, the defect's charge goes from 0 to −1. (0/−1) isn't settled, and came out 0.17 eV above the valence-band top and 1.26 eV below the conduction-band bottom. No positive state was found to be stable in the gap.", "Counting from the valence-band top, the study from r²SCAN's energies, in HSE06's gap of 1.2 eV, has (0/−1) shallow, about 0.036 eV from the valence-band top by a hydrogen-like model.", "At a charge of −1, it has 3 S at 2.39 to 2.42 Å and 1 As at 2.59 Å, where Cd had 3 S at 2.56 Å and 1 As at 2.59 Å. At a charge of 0, with one unpaired electron and 57% of the atoms' spin on seven As, it has 3 S at 2.39 Å and 1 As at 2.62 Å, where Cd had 3 S at 2.56 Å and 1 As at 2.59 Å.", "At a charge of 0 a carrier has a wide orbital, which in so small a cell gains up to 0.15 eV too much by exchange with itself, so it may be bound that much less.", "The remaining notes are on the crystal's structure and ground state.", "At its size, the gap in r²SCAN is typically 20 to 40% too narrow, by our tests, and can be under half the real one."]}, "run_times": {"this_property": ["Our DFT code, r²SCAN DFPT permittivity and Born charges with their ground state (10 atoms, 121 k-points, 484-point k-mesh for the density and further k-points of its own for the field's response): 2.8 min on 16 vCPUs (AMD EPYC).", "Our DFT code, RPA@r²SCAN dielectric matrix at one q-point with its ground state (10 atoms, 4 k-points, 968 empty bands, 150 eV screening cutoff): 18 s on 16 vCPUs (AMD EPYC).", "Our DFT code, DD-RSH-CAM single point (10 atoms, 100 k-points): 74 min on 16 vCPUs (AMD EPYC).", "Our DFT code, r²SCAN single point (10 atoms, 49 k-points): 11 s on 4 vCPUs (AMD EPYC).", "Our DFT code, HSE06 single point (10 atoms, 100 k-points): 47 min on 16 vCPUs (AMD EPYC).", "Our DFT code, r²SCAN single point with band energies (10 atoms, 100 k-points, bands at 4 k-points): 13 s on 4 vCPUs (AMD EPYC).", "Our DFT code, r²SCAN DFPT Γ-point phonons, permittivity and Born charges with their ground state (10 atoms, 121 k-points, 484-point k-mesh for the density and further k-points of its own for the field's response): 3.7 min on 16 vCPUs (AMD EPYC).", "pydefect, finite-size charge corrections, 8 runs: 2 to 3 s each on 4 vCPUs, summing to 20 s.", "Its runs, timed or not, include those on the perfect crystal, and the semilocal search for the defect's structures."]}}